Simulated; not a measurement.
{"series": "Capture at the (+2/+1) level of defects on a site of Ti in tetragonal SrTiO₃", "what_changes": "the atom that is put in", "about": "These values are gathered from the members' own records, and the series may have further members that aren't given here. A pair of members is compared in the methods that have both. The methods disagree on it if two put it in opposite orders, each by more than any stated margin, and it's otherwise too close to tell if one is within that margin. Signs are counted likewise. A percentage is null where the mean size is within the margin. Agreement between methods doesn't show that they're right.", "quantities": [{"quantity": "the level above the valence band, in eV", "methods_and_checks": ["DFT, in supercells of 120 to 224 sites, with the screened hybrid HSE06, r²SCAN with 1/ε∞ of exact exchange (DD-r²SCAN), the middle-range hybrid HISS and plain r²SCAN. Each has its own band edges and its own curves, along the line between the two charges' minima. A small v is a vacancy. HSE06's levels passed their lab check, missing 55 measured ones, mostly in Si, Ge and GaN, by 0.13 eV on average (10% of the gap), while HISS's and r²SCAN's failed it. HSE06's differences within a host missed by 0.14 eV, nearly their own mean size, its only three in oxides were about 0.4 eV too shallow, and no gate oxide or silicon nitride was checked."], "members": [{"member": "Cr_Ti", "note": "Its own record has further notes.", "HSE06": 0.58, "DD-r²SCAN": 0.67, "HISS": 0.5, "r²SCAN": 0.45}, {"member": "Cu_Ti", "note": "Its own record has further notes.", "HISS": 0.8}, {"member": "Mo_Ti", "note": "Its own record has further notes.", "HSE06": 2.53, "DD-r²SCAN": 2.67, "HISS": 2.71, "r²SCAN": 2.02}, {"member": "Tc_Ti", "note": "Its own record has further notes.", "HSE06": 1.45, "DD-r²SCAN": 1.54, "HISS": 1.56, "r²SCAN": 1.03}, {"member": "Ru_Ti", "note": "Its own record has further notes.", "DD-r²SCAN": 0.5, "HISS": 0.43}, {"member": "Rh_Ti", "note": "Its own record has further notes.", "HSE06": 0.51, "DD-r²SCAN": 0.74, "HISS": 0.56}, {"member": "W_Ti", "note": "Its own record has further notes. It's outside the gap in r²SCAN.", "HSE06": 3.3, "DD-r²SCAN": 3.46, "HISS": 3.69, "r²SCAN": 2.41}, {"member": "Re_Ti", "note": "Its own record has further notes.", "HSE06": 2.33, "DD-r²SCAN": 2.45, "HISS": 2.6}, {"member": "Os_Ti", "note": "Its own record has further notes.", "HSE06": 1.29, "DD-r²SCAN": 1.39, "HISS": 1.46, "r²SCAN": 0.86}, {"member": "Ir_Ti", "note": "Its own record has further notes.", "HSE06": 1.28, "DD-r²SCAN": 1.49, "HISS": 1.5, "r²SCAN": 0.87}, {"member": "Hg_Ti", "note": "+1 is never the stable charge. Its own record has further notes.", "HSE06": 1.12, "DD-r²SCAN": 1.28, "HISS": 1.49}]}, {"quantity": "the mean of the two charges' relaxation energies, in eV", "methods_and_checks": ["DFT, in supercells of 120 to 224 sites, with the screened hybrid HSE06, r²SCAN with 1/ε∞ of exact exchange (DD-r²SCAN), the middle-range hybrid HISS and plain r²SCAN. Each has its own band edges and its own curves, along the line between the two charges' minima. A small v is a vacancy. These missed their lab check: 20 in HSE06, mostly in GaN, were too large by 0.17 eV on average (53% of their mean), as an offset and not a factor, though changes within a host were good to 28%."], "members": [{"member": "Cr_Ti", "note": "Its own record has further notes.", "HSE06": 0.98, "DD-r²SCAN": 0.97, "HISS": 1.08, "r²SCAN": 0.81}, {"member": "Cu_Ti", "note": "Its own record has further notes. HSE06's and DD-r²SCAN's rest on an extended curve.", "HSE06": 1.33, "DD-r²SCAN": 1.31, "HISS": 1.38}, {"member": "Mo_Ti", "note": "Its own record has further notes. r²SCAN's rests on an extended curve.", "HSE06": 0.96, "DD-r²SCAN": 0.97, "HISS": 1.1, "r²SCAN": 0.71}, {"member": "Tc_Ti", "note": "Its own record has further notes.", "HSE06": 0.92, "DD-r²SCAN": 0.92, "HISS": 1.03, "r²SCAN": 0.76}, {"member": "Ru_Ti", "note": "Its own record has further notes. r²SCAN's rests on an extended curve.", "HSE06": 0.8, "HISS": 0.9}, {"member": "Rh_Ti", "note": "Its own record has further notes. r²SCAN's rests on an extended curve.", "HSE06": 0.79, "DD-r²SCAN": 0.79, "HISS": 0.86}, {"member": "W_Ti", "note": "Its own record has further notes. HSE06's, DD-r²SCAN's and HISS's rest on an extended curve.", "HSE06": 0.7, "DD-r²SCAN": 0.72, "HISS": 0.98}, {"member": "Re_Ti", "note": "Its own record has further notes.", "HSE06": 0.93, "DD-r²SCAN": 0.93, "HISS": 1.06, "r²SCAN": 0.71}, {"member": "Os_Ti", "note": "Its own record has further notes.", "HSE06": 0.9, "DD-r²SCAN": 0.89, "HISS": 1.0, "r²SCAN": 0.75}, {"member": "Ir_Ti", "note": "Its own record has further notes.", "HSE06": 0.88, "DD-r²SCAN": 0.88, "HISS": 0.97, "r²SCAN": 0.75}, {"member": "Hg_Ti", "note": "+1 is never the stable charge. Its own record has further notes.", "HSE06": 1.18, "DD-r²SCAN": 1.17, "HISS": 1.34, "r²SCAN": 0.94}]}, {"quantity": "the classical barrier to capturing an electron, in eV, where the level is in the gap and the curves give one under 2.5", "methods_and_checks": ["DFT, in supercells of 120 to 224 sites, with the screened hybrid HSE06, r²SCAN with 1/ε∞ of exact exchange (DD-r²SCAN), the middle-range hybrid HISS and plain r²SCAN. Each has its own band edges and its own curves, along the line between the two charges' minima. A small v is a vacancy. These missed their lab check: half of 16 in HSE06 were 0.12 to 2.3 eV where the measured activation energy is under 0.09, so a high one doesn't show that the real capture is slow."], "members": [{"member": "Cr_Ti", "note": "Its own record has further notes. r²SCAN's rests on an extended curve."}, {"member": "Cu_Ti", "note": "Its own record has further notes. HSE06's rests on an extended curve."}, {"member": "Mo_Ti", "note": "Its own record has further notes. HSE06's, DD-r²SCAN's, HISS's and r²SCAN's rest on an extended curve.", "HSE06": 0.01, "DD-r²SCAN": 0.0, "HISS": 0.01, "r²SCAN": 0.06}, {"member": "Tc_Ti", "note": "Its own record has further notes. HSE06's, DD-r²SCAN's, HISS's and r²SCAN's rest on an extended curve.", "r²SCAN": 0.08}, {"member": "Ru_Ti", "note": "Its own record has further notes."}, {"member": "Rh_Ti", "note": "Its own record has further notes. HSE06's, DD-r²SCAN's, HISS's and r²SCAN's rest on an extended curve."}, {"member": "W_Ti", "note": "Its own record has further notes. DD-r²SCAN's rests on an extended curve.", "DD-r²SCAN": 0.04, "HISS": 0.09}, {"member": "Re_Ti", "note": "Its own record has further notes. HSE06's, DD-r²SCAN's, HISS's and r²SCAN's rest on an extended curve.", "HSE06": 0.0, "DD-r²SCAN": 0.04, "HISS": 0.04, "r²SCAN": 0.01}, {"member": "Os_Ti", "note": "Its own record has further notes."}, {"member": "Ir_Ti", "note": "Its own record has further notes. HSE06's, DD-r²SCAN's, HISS's and r²SCAN's rest on an extended curve."}, {"member": "Hg_Ti", "note": "+1 is never the stable charge. Its own record has further notes. DD-r²SCAN's rests on an extended curve.", "r²SCAN": 0.08}]}, {"quantity": "the classical barrier to capturing a hole, in eV, where the level is in the gap and the curves give one under 2.5", "methods_and_checks": ["DFT, in supercells of 120 to 224 sites, with the screened hybrid HSE06, r²SCAN with 1/ε∞ of exact exchange (DD-r²SCAN), the middle-range hybrid HISS and plain r²SCAN. Each has its own band edges and its own curves, along the line between the two charges' minima. A small v is a vacancy. These missed their lab check: half of 16 in HSE06 were 0.12 to 2.3 eV where the measured activation energy is under 0.09, so a high one doesn't show that the real capture is slow."], "members": [{"member": "Cr_Ti", "note": "Its own record has further notes.", "HSE06": 0.04, "DD-r²SCAN": 0.02, "HISS": 0.08, "r²SCAN": 0.04}, {"member": "Cu_Ti", "note": "Its own record has further notes. DD-r²SCAN's and HISS's rest on an extended curve.", "DD-r²SCAN": 0.06}, {"member": "Mo_Ti", "note": "Its own record has further notes."}, {"member": "Tc_Ti", "note": "Its own record has further notes. HSE06's, DD-r²SCAN's, HISS's and r²SCAN's rest on an extended curve.", "HSE06": 0.09, "HISS": 0.08, "r²SCAN": 0.02}, {"member": "Ru_Ti", "note": "Its own record has further notes. HSE06's, DD-r²SCAN's and r²SCAN's rest on an extended curve.", "HSE06": 0.04, "DD-r²SCAN": 0.03, "HISS": 0.06}, {"member": "Rh_Ti", "note": "Its own record has further notes.", "HSE06": 0.02, "DD-r²SCAN": 0.0, "HISS": 0.02, "r²SCAN": 0.05}, {"member": "W_Ti", "note": "Its own record has further notes."}, {"member": "Re_Ti", "note": "Its own record has further notes. HSE06's, DD-r²SCAN's, HISS's and r²SCAN's rest on an extended curve."}, {"member": "Os_Ti", "note": "Its own record has further notes. HSE06's, DD-r²SCAN's, HISS's and r²SCAN's rest on an extended curve.", "HSE06": 0.05, "DD-r²SCAN": 0.07, "HISS": 0.06, "r²SCAN": 0.0}, {"member": "Ir_Ti", "note": "Its own record has further notes. r²SCAN's rests on an extended curve.", "HSE06": 0.05, "HISS": 0.09, "r²SCAN": 0.01}, {"member": "Hg_Ti", "note": "+1 is never the stable charge. Its own record has further notes.", "HSE06": 0.0, "DD-r²SCAN": 0.01, "HISS": 0.01, "r²SCAN": 0.02}]}]}